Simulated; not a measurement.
{"formula": "Cs2CeI4Cl2", "space_group": "C2/m", "property": "electric field gradients and quadrupole couplings", "method": {"name": "r²SCAN+rVV10", "program": "dft", "known_error": "In our tests on 74 crystals, 83 quadrupole couplings of various elements lay typically 10% from the measured ones, and within 25% four times in five, though small ones can be far off."}, "notes": ["The gradients are for atoms at rest. Vzz is the tensor's principal value of largest size. A coupling is the size of eQVzz/h, for the isotope's tabulated quadrupole moment Q (Stone, IAEA, INDC(NDS)-0833, 2021).", "Spin–orbit coupling is left out, which can move the gradients at and beside Ce and I. In our tests it moved some heavy elements' by next to nothing, and Bi's in Bi₂Se₃ by over half.", "The remaining notes are on the crystal's structure and ground state.", "With spin–orbit coupling a gap in r²SCAN+rVV10 is usually too narrow, so it needn't be nearer the real one than the gap without."], "caution": "The crystal's structure or ground state is in some doubt; see the notes after the results.", "structure": {"cell": {"a": 13.465, "b": 8.322, "c": 6.696, "beta": 98.13}, "sites": [["Cs", "4i", 0.3408, 0, 0.7054], ["Ce", "2a", 0, 0, 0], ["I", "8j", 0.1031, 0.2571, 0.7839], ["Cl", "4i", 0.1507, 0, 0.288]], "relaxed_in": "r²SCAN+rVV10", "starting_structure": "a calculated one, made by putting other elements into a structure from the Materials Project or the Crystallography Open Database and relaxing it with the learned potential PET-OMat"}, "values": {"sites": {"Cs": {"Vzz_1e21_V_per_m2": -1.91, "asymmetry": 0.78, "isotope": "133Cs", "quadrupole_coupling_size_MHz": 0.158, "highest_NQR_line_MHz": 0.032}, "Ce": {"Vzz_1e21_V_per_m2": -12.6, "asymmetry": 0.17}, "I": {"Vzz_1e21_V_per_m2": 13.1, "asymmetry": 0.51, "isotope": "127I", "quadrupole_coupling_size_MHz": 217, "highest_NQR_line_MHz": 62.3}, "Cl": {"Vzz_1e21_V_per_m2": 3.01, "asymmetry": 0.72, "Vzz_axis": "towards a neighbouring Ce", "isotope": "35Cl", "quadrupole_coupling_size_MHz": 5.94, "highest_NQR_line_MHz": 3.21}}}, "ground_state": {"method": "r²SCAN+rVV10", "program": "dft", "energy_above_hull_meV_per_atom": 37, "magnetic_order": "none"}, "notes_on_the_results": {"notes": ["By Löwdin's projections, Cl's p orbital along the axis of Vzz holds 1.72 electrons, and the two across it 1.83 each on average. These counts move charge from anions to cations, so they compare only between sites with like neighbours, and to about 0.03 electron. In our tests an imbalance of under 0.2 electron followed the gradient poorly.", "The remaining notes are on the crystal's structure and ground state.", "At its size, the gap in r²SCAN+rVV10 is typically 20 to 40% too narrow, by our tests, and can be under half the real one."]}, "run_times": {"this_property": ["r²SCAN+rVV10 single point with electric field gradients (9 atoms, 120 k-points): 23 s on 16 vCPUs (AMD EPYC).", "r²SCAN+rVV10 single point (9 atoms, 120 k-points): 27 s on 16 vCPUs (Intel Xeon).", "Together these used 13 vCPU-minutes."]}}